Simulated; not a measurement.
{"formula": "NdSe2", "space_group": "P4/nmm", "property": "Bader charges", "method": {"name": "r²SCAN, with Bader's analysis of the density", "program": "our DFT code", "known_error": "In our tests on ten compounds of lanthanides with 4f in the core, our DFT code's charge on the lanthanide was 0.03 to 0.08 e higher than VASP's, and no other element's differed by more."}, "notes": ["Sites are numbered by element in the order of the structure's list, and are given only where an element's atoms differ by 0.05 e or more.", "A Bader charge is not an oxidation state: in a salt it's usually smaller, and in an alloy it also counts how the atoms share the space.", "Our own script averages the atoms' charges, and gives any maximum of the density on a bond between two like atoms of a non-metal or metalloid to those atoms.", "Electrons between the atoms, as in an electride, count as an atom's unless the density has a maximum there.", "The remaining notes are on the crystal's structure and ground state.", "A real form can lie above another if it is made at high pressure or temperature. DFT can also misrank two forms, as r²SCAN puts rutile above anatase, and hcp Co above bcc.", "Nd is calculated as trivalent, with its 4f electrons held in the core, so their moment and levels are left out. Its PAW file is pslibrary's, regenerated with an added f projector that was set by agreement with VASP."], "caution": "The crystal's structure or ground state is in some doubt; see the notes after the results.", "structure": {"origin_choice": 2, "cell": {"a": 4.164, "c": 8.564}, "sites": [["Nd", "2c", 0.25, 0.25, 0.2735], ["Se", "2a", 0.75, 0.25, 0], ["Se", "2c", 0.25, 0.25, 0.6321]], "relaxed_in": "r²SCAN", "starting_structure": "a calculated one from the Materials Project"}, "values": {"mean_charges_e": {"Nd": 1.87, "Se": -0.94}, "charges_of_unlike_sites_e": {"Se1": -0.63, "Se2": -1.24}, "mean_basin_volumes_Å3": {"Nd": 18.9, "Se": 27.7}}, "ground_state": {"method": "r²SCAN", "program": "our DFT code", "energy_above_hull_meV_per_atom": 30, "magnetic_order_without_4f_moments": "none"}, "notes_on_the_results": {"notes": ["The remaining notes are on the crystal's structure and ground state.", "Another structure of this formula, one from the Materials Project in space group P2_1/c, lies 29 meV per atom below the crystal."]}, "run_times": {"this_property": ["Our DFT code, r²SCAN single point with Bader charges (6 atoms, 576 k-points): 16 s on 4 vCPUs (AMD EPYC)."]}}